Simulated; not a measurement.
{"formula": "Ba2VO4", "space_group": "I4/mmm", "property": "phonon spectrum", "method": {"name": "harmonic phonons by finite displacements in r²SCAN+U", "program": "Our DFT code for the forces and phonopy 4.13 for the interpolation, with our own scripts for the force constants and sums", "known_error": "In our tests of r²SCAN, 11 of 136 crystals with a measured structure had an imaginary mode, and in 7 crystals whose lowest mode was at 20i to 73i cm⁻¹, VASP's lay within 9 cm⁻¹ of it."}, "notes": ["The force constants are from frozen waves at 8 distinct wavevectors, on a superlattice that is at least 11 Å across.", "Its magnetic state has less symmetry than its space group, as has any distortion that comes with it, which can split modes, and where it makes two kinds of one named point, the softer is listed.", "The LO–TO splitting is from Born charges and ε∞ found by perturbation theory in our DFT code with PBEsol+U, on the crystal as relaxed in PBEsol+U, with a U of 2.4 eV on V, so the longitudinal modes and the highest frequency are less sure than the rest.", "The optical frequencies at Γ are without the shift of the longitudinal modes.", "The zone's boundary is listed only where a wave doubles the cell.", "The dispersion's lines are in the reciprocal axes of the conventional cell, and run from Γ up to the wave that doubles the primitive cell. A point with * is interpolated, which is least sure for the lowest branches, and can make a real mode imaginary. At ζ = 0 the longitudinal modes have their shift for that direction. The moments make some equivalent directions unlike. Each line is only one of those, and its indices don't say which.", "A negative frequency is an imaginary one.", "Wavevectors q are in the reciprocal axes of the conventional cell.", "The remaining notes are on the crystal's structure and ground state.", "r²SCAN+U can choose the wrong magnetic order, or give one to a crystal that really has none.", "A U can give moments to a compound with one d electron that really has none, as it does the metal SrVO₃, and VO₂, whose ions really pair."], "caution": "Some of these results are doubtful; see the notes after them.", "structure": {"cell": {"a": 4.037, "c": 13.047}, "sites": [["Ba", "4e", 0, 0, 0.3596], ["V", "2a", 0, 0, 0], ["O", "4c", 0, 0.5, 0], ["O", "4e", 0, 0, 0.1441]], "relaxed_in": "r²SCAN+U (U = 1 eV on V)", "starting_structure": "a calculated one from the Alexandria database"}, "values": {"has_imaginary_modes": true, "most_imaginary_frequency_cm-1": -49, "most_imaginary_at": "Γ", "highest_frequency_cm-1": 690, "optical_frequencies_at_gamma_cm-1": [-49, -48, 99, 99, 157, 173, 173, 185, 281, 281, 322, 322, 338, 425, 458, 458, 475, 566], "highest_longitudinal_frequency_at_gamma_cm-1": 649, "frequencies_at_zone_boundary_cm-1": {"q = (0, 0, 1)": [-27, -26, 51, 51, 87, 87, 92, 149, 172, 172, 202, 277, 277, 327, 327, 337, 438, 457, 457, 602, 635], "q = (1/2, 0, 1/2)": [74, 89, 91, 92, 103, 115, 150, 188, 203, 214, 260, 297, 304, 320, 402, 421, 422, 442, 462, 500, 657], "q = (1/2, 1/2, 0)": [97, 108, 112, 115, 124, 133, 176, 200, 210, 243, 254, 285, 387, 388, 397, 403, 405, 432, 448, 487, 689]}, "dispersion_cm-1": {"(ζ, 0, 0)": {"ζ = 0": [-49, 0, 0, 0, 99, 99, 157, 168, 173, 185, 274, 281, 281, 322, 338, 425, 446, 458, 475, 549, 566], "ζ = 1/4*": [58, 60, 68, 97, 98, 101, 133, 184, 188, 224, 246, 289, 291, 326, 375, 423, 440, 456, 461, 512, 636], "ζ = 1/2*": [74, 87, 91, 92, 110, 112, 149, 187, 203, 215, 262, 298, 304, 320, 401, 420, 420, 442, 472, 492, 657], "ζ = 3/4*": [68, 78, 86, 87, 97, 116, 142, 185, 187, 214, 252, 266, 284, 326, 367, 370, 433, 456, 461, 558, 647], "ζ = 1": [-27, -26, 51, 51, 87, 87, 92, 149, 172, 172, 202, 277, 277, 327, 327, 337, 438, 457, 457, 602, 635]}, "(ζ, ζ, 0)": {"ζ = 0": [-48, 0, 0, 0, 99, 99, 157, 168, 173, 185, 274, 281, 281, 322, 338, 425, 446, 458, 475, 549, 566], "ζ = 1/8*": [38, 40, 77, 94, 104, 137, 138, 185, 189, 200, 258, 284, 290, 322, 358, 428, 444, 460, 467, 516, 611], "ζ = 1/4*": [68, 79, 94, 105, 115, 135, 185, 201, 225, 244, 245, 295, 308, 330, 383, 428, 433, 450, 470, 490, 657], "ζ = 3/8*": [89, 103, 104, 109, 122, 138, 182, 206, 220, 241, 257, 287, 353, 370, 398, 414, 415, 437, 465, 482, 682], "ζ = 1/2": [97, 108, 112, 115, 124, 133, 176, 200, 210, 243, 254, 285, 387, 388, 397, 403, 405, 432, 448, 487, 689]}, "(0, 0, ζ)": {"ζ = 0": [-49, -48, 0, 0, 0, 99, 99, 157, 173, 173, 221, 281, 281, 322, 322, 338, 458, 458, 465, 566, 649], "ζ = 1/4*": [-46, -45, 15, 15, 33, 98, 98, 156, 173, 173, 219, 280, 280, 323, 323, 338, 458, 458, 461, 571, 647], "ζ = 1/2*": [-38, -37, 31, 31, 62, 94, 95, 153, 172, 172, 213, 279, 279, 325, 325, 338, 451, 457, 457, 583, 644], "ζ = 3/4*": [-30, -29, 45, 45, 84, 90, 90, 150, 172, 172, 206, 278, 278, 326, 326, 337, 442, 457, 457, 596, 638], "ζ = 1": [-27, -26, 51, 51, 87, 87, 92, 149, 172, 172, 202, 277, 277, 327, 327, 337, 438, 457, 457, 602, 635]}}, "density_of_states": {"bin_width_cm-1": 40, "percent_of_modes": [0, 5, 19, 6, 8, 8, 7, 7, 6, 5, 9, 10, 3, 1, 1, 1, 3, 1], "percent_imaginary": 0.1}, "mean_frequency_cm-1": null, "zero_point_energy_meV_per_atom": null, "vibrational_entropy_J_per_K_mol_atoms": null, "isochoric_heat_capacity_J_per_K_mol_atoms": null}, "ground_state": {"method": "r²SCAN+U", "program": "our DFT code", "energy_above_hull_meV_per_atom": 21, "magnetic_order": "antiferromagnetic"}, "notes_on_the_results": {"notes": ["There are imaginary modes at 2 of the 8 wavevectors that were calculated. The lowest calculated mode is 49i cm⁻¹ at Γ. It has 68% of its kinetic energy on O and 31% on V, and moves the atoms mostly perpendicular to c. O moves furthest. So the crystal would distort at 0 K, unless zero-point motion prevents it. Heat can make such a structure stable, which harmonic phonons can't show.", "The sums over the modes don't count as values, since they need every mode to be real. With every imaginary mode taken as a real one of the same size, the sums over the zone give a mean frequency of 279 cm⁻¹, a zero-point energy of 51.9 meV per atom, and at 298 K an entropy of 24.7 and a heat capacity of 20.9 J/(K·mol of atoms).", "The forces are those of its calculated antiferromagnetic order at 0 K.", "The remaining notes are on the crystal's structure and ground state.", "The crystal lies 21 meV per atom above another structure of this formula, one from the Materials Project in space group P2_1/c.", "The lowest calculated mixture of competing phases rests on the fitted energy of V, with which that metal's compounds are usually off by 0.1 eV for each of its atoms, and seldom by over 0.3. Alloys and other metal-rich compounds of V are left out in r²SCAN+U, and one of them might lower the mixture."]}, "run_times": {"this_property": ["Our DFT code, r²SCAN+U single point (14 atoms, 128 k-points, spin-polarised): 22 s on 4 vCPUs (AMD EPYC).", "Our DFT code, r²SCAN+U single point, 51 runs (spin-polarised): from 16 s (14 atoms, 128 k-points) to 2.1 min (28 atoms, 64 k-points) on 16 vCPUs, summing to 35 min.", "Our DFT code, PBEsol+U single point, 5 runs (14 atoms, spin-polarised): from 8 s (48 k-points) to 24 s (200 k-points) on 4 vCPUs (AMD EPYC), summing to 65 s.", "Our DFT code, PBEsol+U search for the lowest filling of the orbitals, 2 runs (14 atoms, 3×3×3 k-mesh, spin-polarised, light settings): 6 to 44 s each on 4 vCPUs (AMD EPYC).", "Our DFT code, PBEsol+U relaxation (14 atoms, 48 k-points, spin-polarised, 6 steps): 28 s on 4 vCPUs (AMD EPYC).", "Our DFT code, PBEsol+U single point with band energies (14 atoms, 200 k-points, bands at 60 k-points, spin-polarised): 11 s on 16 vCPUs (AMD EPYC).", "Our DFT code, PBEsol+U single point with band energies (14 atoms, 200 k-points, bands at 22 k-points, spin-polarised): 26 s on 4 vCPUs (AMD EPYC).", "Our DFT code, PBEsol+U DFPT permittivity and Born charges with their ground state (14 atoms, 120 k-points, 480-point k-mesh for the field's response in a reduced basis, 800-point k-mesh for the sum of the electric susceptibility, spin-polarised): 4.6 min on 16 vCPUs (AMD EPYC).", "phonopy, phonon spectrum and thermal properties from given force constants (7 atoms): 2 s on 4 vCPUs (Intel Xeon).", "phonopy, phonon density of states from given force constants (7 atoms): 2 s on 4 vCPUs (Intel Xeon).", "phonopy, phonon dispersion from given force constants (7 atoms): 1 s on 4 vCPUs (Intel Xeon).", "Together these used 11 vCPU-hours."]}}